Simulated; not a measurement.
{"formula": "Y2MgCo2", "space_group": "Cmmm", "property": "magnetic moments under pressure", "method": {"name": "r²SCAN, from cells of slightly less and more volume with the shape and atoms relaxed, at 0 K", "program": "dft", "known_error": "In our tests of r²SCAN on three strongly magnetic metals, the net moment's fall with pressure was within 12% of the measured one in two of them, but three times too small in YFe₂, and in 29 crystals whose d ln m/d ln V was 1 or more, another meta-GGA found no magnetic order in half, and typically differed by a factor of two in the rest."}, "notes": ["The remaining notes are on the crystal's structure and ground state.", "r²SCAN puts the magnetic metals Cr, Fe and Co too low in energy beside many of their compounds, so one that has been made can seem unstable, most of all where that element is among its competing phases.", "r²SCAN can give a metal moments that are too large, or that the real one lacks, and can choose the wrong order."], "structure": {"cell": {"a": 3.845, "b": 14.273, "c": 3.96}, "sites": [["Y", "4i", 0, 0.1408, 0], ["Mg", "2c", 0.5, 0, 0.5], ["Co", "4j", 0, 0.2889, 0.5]], "relaxed_in": "r²SCAN", "starting_structure": "a guess, made by putting other elements into another crystal's structure, and relaxing or resizing it with learned potentials"}, "values": {"log_moment_slope_with_log_volume": 0.87, "hydrostatic_bulk_modulus_GPa": 56.6}, "ground_state": {"method": "r²SCAN", "program": "dft", "energy_above_hull_meV_per_atom": 4, "magnetic_order": "antiferromagnetic"}, "notes_on_the_results": {"notes": ["With 2% less and more volume (steps of 0.02 in ln V), and the shape and atoms relaxed, in the same magnetic order, the pressure changes by +1.18 and −1.08 GPa, which is a bulk modulus of 56.6 GPa. Each 1% of volume changes a by 0.24%, b by 0.49% and c by 0.27%.", "The integral of the spin density's size, which is 0.85 μB per atom, changes by −1.77% when squeezed and by +1.70% when stretched, so d ln m/d ln V is 0.87."]}, "run_times": {"this_property": ["r²SCAN relaxation in a fixed cell, 6 runs (10 atoms, 540 k-points, spin-polarised): from 28 s (1 step) to 64 s (4 steps) on 16 vCPUs (AMD EPYC), summing to 4.7 min."]}}